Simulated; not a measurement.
{"formula": "CsTiSnBr6", "space_group": "C2", "property": "Bader charges", "method": {"name": "r²SCAN+U+rVV10 (U = 1.4 eV on Ti), with Bader's analysis of the density", "program": "our DFT code", "known_error": "In our tests on over 100 crystals, our DFT code's and VASP's mean charges of an element differed by 0.01 e in the median, and by about 0.3 e at most, in perchlorates, where our DFT code's match a calculation with all the electrons."}, "notes": ["A Bader charge is not an oxidation state: in a salt it's usually smaller, and in an alloy it also counts how the atoms share the space.", "Our own script averages the atoms' charges, and gives any maximum of the density on a bond between two like atoms of a non-metal or metalloid to those atoms.", "The values leave out spin–orbit coupling.", "The remaining notes are on the crystal's structure and ground state.", "In our tests on five chlorides and bromides, the gap in r²SCAN with a U was up to 1.5 eV too narrow.", "r²SCAN+U+rVV10 can choose the wrong magnetic order, or give one to a crystal that really has none.", "A U can give moments to a compound with one d electron that really has none, as it does the metal SrVO₃, and VO₂, whose ions really pair.", "With a U, an order of the d orbitals can distort a crystal far more than it really does."], "caution": "The crystal's structure or ground state is in some doubt; see the notes after the results.", "values": {"mean_charges_e": {"Cs": 0.87, "Ti": 1.81, "Sn": 1.2, "Br": -0.65}, "mean_basin_volumes_Å3": {"Cs": 40.5, "Ti": 10.6, "Sn": 25.3, "Br": 39.7}}, "structure": {"cell": {"a": 7.874, "b": 11.616, "c": 7.438, "beta": 93.09}, "sites": [["Cs", "2a", 0, 0, 0], ["Ti", "2b", 0, 0.3382, 0.5], ["Sn", "2b", 0, 0.6926, 0.5], ["Br", "4c", 0.1456, 0.5048, 0.6923], ["Br", "4c", 0.1854, 0.1917, 0.6979], ["Br", "4c", 0.2246, 0.3291, 0.265]], "relaxed_in": "r²SCAN+U+rVV10 (U = 1.4 eV on Ti)", "starting_structure": "a calculated one from the Alexandria database"}, "ground_state": {"method": "r²SCAN+U+rVV10", "program": "our DFT code", "energy_above_hull_meV_per_atom": 66, "magnetic_order": "ferromagnetic", "kind_of_order_is_decided_in_this_method": false}, "notes_on_the_results": {"notes": ["The basins leave out 7% of the cell, where the density is under 0.001 electrons per bohr³.", "The remaining notes are on the crystal's structure and ground state.", "The crystal's relaxation moved far from the starting structure.", "The crystal's relaxation began in space group P312 with 9 atoms in the primitive cell, and didn't keep that symmetry.", "The magnetic order is undecided, since the lowest states are too close to rank with confidence. The spins lie 7.0 Å or more apart and hardly couple, so they would be paramagnetic at all but the lowest temperatures."]}, "run_times": {"this_property": ["Our DFT code, r²SCAN+U+rVV10 single point with Bader charges (9 atoms, 128 k-points, spin-polarised): 49 s on 16 vCPUs (Intel Xeon)."]}}